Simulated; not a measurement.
{"formula": "MgIn2S4", "space_group": "Fd-3m", "property": "band gap", "method": {"name": "HSE06, without phonons or spin–orbit coupling, but for the values that name the coupling", "program": "dft", "known_error": "In our tests on 150 semiconductors to which it gave 1 to 4 eV, HSE06 missed the measured gap by 0.3 eV on average, and was up to about 1 eV too narrow in ionic ones."}, "caution": "The crystal's structure or ground state is in some doubt; see the notes after the results.", "structure": {"origin_choice": 2, "cell": {"a": 10.802}, "sites": [["Mg", "8a", 0.125, 0.125, 0.125], ["In", "16d", 0.5, 0.5, 0.5], ["S", "32e", 0.2571, 0.2571, 0.2571]], "relaxed_in": "r²SCAN", "starting_structure": "a calculated one from the Materials Project"}, "values": {"band_gap_eV": 2.75, "gap_type": "direct", "valence_top_at": "Γ", "conduction_bottom_at": "Γ", "least_direct_gap_eV": 2.75, "band_gap_with_spin_orbit_eV": 2.73}, "ground_state": {"method": "r²SCAN", "program": "dft", "energy_above_hull_meV_per_atom": 0, "band_gap_eV": 2.21, "magnetic_order": "none"}, "notes_on_the_results": {"notes": ["The gap with spin–orbit coupling is HSE06's, less the 0.02 eV that the coupling takes from the gap in r²SCAN on this structure.", "The remaining notes are on the crystal's structure and ground state.", "Only estimates put some other structures of this formula higher, so one may still be lower. They rest partly on a stored DFT result in the DFT code's r²SCAN+rVV10, shifted by a fit to the scale of the DFT code's r²SCAN, and partly on a structure that a learned potential relaxed, and DFT didn't."]}, "run_times": {"this_property": ["HSE06 single point with band energies (14 atoms, 3×3×3 k-mesh, bands at 1 k-point): 18 s on 16 vCPUs (AMD EPYC).", "r²SCAN+SOC single point with band energies (14 atoms, 3×3×3 k-mesh, with a search for the band edges): 47 s on 16 vCPUs (AMD EPYC).", "Together these used 17 vCPU-minutes.", "Of these, the runs added for a study of the band edges with spin–orbit coupling used 13 vCPU-minutes."]}}